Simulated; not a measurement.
{"film": "amorphous In–Zn oxide (In:Zn = 5:1)", "defect": "one H in an oxygen vacancy", "series": "Single H atoms in oxygen vacancies in amorphous In–Zn oxide (In:Zn = 5:1), from site to site", "method": "Plane-wave PAW DFT in our DFT code, at the one k-point (¼, ¼, ¼) and at the film's own fixed lattice. r²SCAN found the structures, with the middle of a smooth cutoff at 330 eV in the searches and then at 540 eV. HSE06, DD-PBE0 and HISS are single points at those structures, at 510 eV. DD-PBE0 has 1/ε∞ = 0.244 of exact exchange, by the film's calculated ε∞, and HISS is a double range-separated hybrid. An even number of electrons was relaxed without spin, and then tested for a lower magnetic state in r²SCAN, but in the hybrids only at saddles with a narrow gap. \"HSE06, relaxed\" is no single point, but has each structure converged again in HSE06. At each charge DFT relaxed starting structures about the site, and for a full shell that stayed there a learned potential proposed more. The lowest form at the site was taken, which needn't be the lowest in the cell. Where hops were searched, it then settled, step by step, into any lower minimum that it reaches with its electrons kept, either over less than 0.2 eV or, if that minimum is no hop away, by a way no higher than its lowest hop. Values are for the settled form unless they say otherwise. Only forms with the H on metal were searched, and a hydroxyl beside trapped electrons may lie lower. Further electrons count as the defect's if a metal within 4.2 Å of the H has a good share of them, so their trap may be a new bond beside it. Some starts at −1 moved metals or an O by 1 to 3 Å to make room for one, and how fast such a form arises is unknown. The learned potential followed up only the first round of those starts, and only where that gave a new or lower form. A formation energy has the Fermi level at the conduction edge, counts O from ½O₂ and H from ½H₂ at rest, and has Kumagai and Oba's correction for a charge's images. A level (q/q′) is the Fermi level at which those charges tie. Levels are counted from the same method's conduction edge in the perfect cell, with its atoms at rest, so a negative one is in the gap and a positive one in the band. That edge is at Γ, from a 2×2×2 mesh. Electrons that spread over more than a quarter of the atoms are the band's, and give no value. Atoms' shares and charges, lengths and harmonic wavenumbers are r²SCAN's. A free energy adds the ideal gas and three modes for each atom that comes or goes, and no other change in the film's vibrations or edges. To see whether the glass itself had relaxed, each full shell's form was undone, with any missing O put back in the best of up to 25 holes. A form one hop away wasn't, and may include such a gain. It's the end of one of the lowest few hops, and others may end lower. In, Ga and Zn count as bonded to O within 2.65, 2.35 and 2.5 Å, and to H within 2.45, 2.2 and 2.25. A bond to O is broken or made if it passes that by 0.15 Å on both sides. Coordinates are in Å from the O, the vacant site, the H or the middle of two H.", "film's_making": "The film is modelled by 7 cubic, periodic and stoichiometric cells of 174 atoms, with no surface and no hydrogen of their own. A learned potential cooled each from a melt, at 30 K/ps from 1,900 to 700 K, at no pressure. Most compositions were cooled more slowly, but those like this one then tend to crystallise. 1 more of this film's cells was dropped for beginning to crystallise. r²SCAN relaxed the cells to zero pressure, though a cube keeps a shear stress of about 1 GPa, and aged them: it put a vacancy (neutral, and +2) or a proton at each O, or a hydride beside each metal atom, relaxed, undid that and relaxed again, and kept any form that was over 0.04 eV lower with no O–O or metal–metal bond. A wider search can still find lower ones. A sputtered or ALD film isn't made so, and its structure may differ.", "known_errors": "At 34 sites r²SCAN's search was repeated with twice the effort and another seed. Of their 60 forms, 49 kept their energy within 0.05 eV. Seven came out lower, by up to 0.4 eV (about 30% of r²SCAN's gap), and four higher, by up to 0.75. Forms in five compositions were relaxed again in cells eight times as large, in r²SCAN at the lower cutoff and with no new search. Some bare vacancies then gave their electrons to the band, and fell by 0.4 to 1.5 eV (30% of r²SCAN's gap or more), so the small cell can hold forms that a film wouldn't. They were all three neutral ones whose filled level lay within 0.3 eV of the conduction edge, three of 13 from there to 0.7, and seven of nine at +1 within 0.6, but none of 13 deeper forms. With electrons kept at the defect, 39 levels moved by 0.05 eV (root mean square; 4% of that gap), and 81 formation energies by 0.06, but 20 others, in which more than five atoms move over 0.5 Å, by 0.18 (15%). At the same structures, 16 r²SCAN levels differed in VASP by 0.04 eV, and 40 formation energies by 0.07 (root mean squares; 3 and 5% of the gap). From each method's conduction edge, 29 levels lay on average 0.57 eV higher in r²SCAN than in the RPA with G₀W₀'s edge, and 0.40 higher in HSE06 (19 and 14% of G₀W₀'s gap). DD-PBE0's and HISS's differed from the RPA's by 2 and 5% of it (root mean squares), though their gaps are 17% wider. Those tests were made before starts that rearrange the film were added at −1. With about twice the starts, that form's energy then stayed within 0.05 eV at 11 of 16 sites, fell at two, by up to 0.7 eV (about half of r²SCAN's gap), and rose at three, by up to 0.5. In cells eight times as large, 20 forms with two electrons trapped beside one H were relaxed again too. Five of the nine whose filled level lay over r²SCAN's conduction edge or within 0.3 eV of it gave them to the band, but none of 11 deeper ones. With their electrons kept, their levels moved by 0.05 eV (root mean square; 3% of r²SCAN's gap). ", "lab_check": "We found no measured thermodynamic level or formation energy of this defect in an amorphous film, so those and their trends with composition are unchecked. In crystalline ZnO, r²SCAN makes H on an O site a shallow donor, as is observed. Five of hydrogen's harmonic wavenumbers in crystalline ZnO and In₂O₃ were 5.3% from measured ones in r²SCAN (root mean square, with the stretches' anharmonicity taken out), which just misses our bar of 5%. This defect's two were 8% low and 5% high. HSE06's gap of amorphous InGaZnO₄ is 21% under measured ones, and DD-PBE0's and HISS's are 8 to 9% over.", "cell": {"atoms": "In60 Zn12 O102", "side_Å": 13.24, "film's_density_g/cm³": 6.63}, "site": "cell 5, site 113 (In3), an O that was chosen at random, apart from its cell's others, but its defect then led to a lower form of the cell, in which it needn't be a typical one", "that_O_in_the_perfect_film": {"its_metals_(and_how_many_O_each_has)": "In at 2.04 Å (5 O), In at 2.06 Å (6 O), In at 2.10 Å (5 O)", "Bader_charge_e": -1.26, "electron's_potential_energy_over_the_mean_at_O_eV": 0.33, "atoms_within_3.5_Å_xyz": "O 0.00 0.00 0.00; In -0.03 0.69 1.92; In -0.15 -1.79 -1.00; In -1.82 0.86 -0.61; O -0.89 2.33 0.70; O -0.81 -2.70 0.78; O 0.18 2.00 -2.16; O 2.07 -1.99 -0.79; O -2.27 -1.10 -1.63; O 0.15 -0.74 -3.03; O -3.07 -0.25 0.76; Zn -2.21 -1.80 1.72; O 1.78 1.56 2.47; In 0.44 3.39 -0.70"}, "cell's_gap_eV": {"r²SCAN": 0.88, "HSE06": 1.91, "DD-PBE0": 2.54, "HISS": 2.81, "HSE06, relaxed": 1.98}, "calculated_static_permittivity_in_the_correction": 15.4, "charges": [{"charge": "+1", "starting_structures": "25", "hydrogen_is": "H on metal", "hydrogen": [{"nearest_O_Å": 2.53, "its_metals": "In at 1.86 Å (4 O), In at 2.06 Å (5 O), In at 2.33 Å (5 O)", "Bader_charge_e": -0.46}], "from_the_chosen_site_Å": 0.27, "film's_change": {"furthest_move": "O by 0.19 Å"}, "atoms_within_3.5_Å_xyz": "H 0.00 0.00 0.00; In 0.03 0.77 1.69; In -0.13 -1.62 -1.26; In -1.86 1.10 -0.86; O -0.76 2.37 0.42; O -0.73 -2.47 0.54; O 2.03 -1.74 -0.96; O -2.15 -0.85 -1.81; O -2.99 -0.07 0.53; O 0.18 2.00 -2.28; Zn -2.16 -1.64 1.51; O 0.21 -0.61 -3.23; O 1.83 1.67 2.21; O 0.68 -0.52 3.32", "H's_wavenumbers_cm⁻¹": [1442, 759, 594], "formation_energy_eV": {"r²SCAN": 2.35, "HSE06": 2.35, "DD-PBE0": 2.63, "HISS": 3.03, "HSE06, relaxed": 2.38}, "of_which_the_images'_correction_in_r²SCAN_eV": 0.1, "a_lower_form_one_hop_away": {"hop": "from H on metal to a hydroxyl", "barrier_in_r²SCAN_eV": 0.73, "formation_energy_eV": {"r²SCAN": 1.83, "HSE06": 1.74, "DD-PBE0": 2.03, "HISS": 2.57, "HSE06, relaxed": 1.78}}, "to_add_for_a_free_energy_eV": {"for its O, against 0.2 bar of O₂": {"100 °C": -0.39}, "for its H, against 0.05 bar of H₂": {"100 °C": 0.29}, "note": "Those two gases can't be in equilibrium together. In H₂, water sets a far lower potential for O, which wasn't calculated."}}, {"charge": "0", "starting_structures": "6, of which 4 gave electrons to the conduction band", "hydrogen_is": "H on metal", "hydrogen": [{"nearest_O_Å": 2.674, "its_metals": "Zn at 1.79 Å (4 O), In at 2.03 Å (4 O)", "Bader_charge_e": -0.47}], "trapped_electrons": {"of_the_highest_filled_level": "In with 4 O has 24% (and gains 0.41 e), In with 5 O has 5% (and gains 0.12 e), In with 5 O has 5% (and gains 0.14 e)", "closest_of_those_metals": "In–In at 3.21 Å, against 3.10 in the perfect film"}, "from_the_chosen_site_Å": 2.57, "film's_change": {"furthest_move": "Zn by 0.40 Å"}, "trapped_electrons'_Kohn–Sham_level_eV": {"r²SCAN": 0.09, "HSE06": -0.33, "DD-PBE0": -0.93, "HISS": -0.83, "HSE06, relaxed": -0.4}, "formation_energy_eV": {"r²SCAN": 3.9, "HSE06": 3.91, "DD-PBE0": 3.91, "HISS": 4.46, "HSE06, relaxed": 3.91}}, {"charge": "−1", "starting_structures": "66, of which 47 gave electrons to the conduction band and 1 went to another place or bonding", "hydrogen_is": "H on metal", "hydrogen": [{"nearest_O_Å": 2.606, "its_metals": "In at 1.77 Å (4 O), In at 1.97 Å (5 O)", "Bader_charge_e": -0.42}], "trapped_electrons": {"of_the_highest_filled_level": "In with 3 O has 26% (and gains 0.83 e), In with 5 O has 8% (and gains 0.20 e)", "closest_of_those_metals": "In–In at 2.78 Å, against 3.39 in the perfect film"}, "from_the_chosen_site_Å": 0.27, "film's_change": {"furthest_move": "In by 1.47 Å", "move_over_0.5_Å": "1 In and 1 O", "bonds_broken": "2 In–O", "bonds_made": "2 In–O"}, "atoms_within_3.5_Å_xyz": "H 0.00 0.00 0.00; In -0.18 0.77 1.59; In -0.52 -1.54 -1.11; O 1.74 -1.76 -0.82; O -0.82 2.53 0.47; O -0.94 -2.53 0.69; O -0.09 -0.58 -3.07; O -2.51 -1.01 -1.69; O 1.60 1.66 2.26; Zn 3.26 -0.67 -0.06; O 0.11 2.24 -2.46; O 0.42 -0.53 3.29; Zn -2.44 -1.86 1.63", "H's_wavenumbers_cm⁻¹": [1731, 713, 481], "trapped_electrons'_Kohn–Sham_level_eV": {"r²SCAN": -0.01, "HSE06": -0.51, "DD-PBE0": -1.11, "HISS": -0.98, "HSE06, relaxed": -0.65}, "formation_energy_eV": {"r²SCAN": 3.95, "HSE06": 3.6, "DD-PBE0": 3.32, "HISS": 3.55, "HSE06, relaxed": 3.55}, "of_which_the_images'_correction_in_r²SCAN_eV": 0.08, "to_add_for_a_free_energy_eV": {"for its O, against 0.2 bar of O₂": {"100 °C": -0.39}, "for its H, against 0.05 bar of H₂": {"100 °C": 0.29}, "note": "Those two gases can't be in equilibrium together. In H₂, water sets a far lower potential for O, which wasn't calculated."}}], "level_(+1/−1)_from_the_conduction_edge_eV": {"r²SCAN": 0.8, "HSE06": 0.62, "DD-PBE0": 0.35, "HISS": 0.26, "HSE06, relaxed": 0.59}, "that_level_with_the_lower_forms_one_hop_away_eV": {"r²SCAN": 1.06, "HSE06": 0.93, "DD-PBE0": 0.65, "HISS": 0.49, "HSE06, relaxed": 0.89}, "stable_charge_at_the_conduction_edge,_before_any_hop": {"r²SCAN": "+1", "HSE06": "+1", "DD-PBE0": "+1", "HISS": "+1", "HSE06, relaxed": "+1"}, "those_methods_agree_on_it": true, "notes": ["Adding this defect and undoing it lowered the cell by 0.34 eV in r²SCAN, so the search began again from the lower cell, in which the chosen O may have moved, and all values are counted from that.", "At charge 0, in r²SCAN, HSE06 and relaxed HSE06, the highest filled level lies over the conduction edge or within 0.6 eV of it, so in a larger cell the band may take its electrons.", "At charge −1, in r²SCAN, the highest filled level lies over the conduction edge or within 0.3 eV of it, so in a larger cell the band may take its electrons."], "note_on_the_runs": "A run of rough relaxations has up to four, with the time of all and the steps of the longest.", "run_times": ["rough r²SCAN relaxations of a search, in our DFT code, 31 runs (174 atoms): 54 to 583 s each on 8 vCPUs (AMD EPYC).", "relaxations with a learned potential, and not DFT, 3 runs (174 atoms): 3 to 7 s each on one shared H100.", "rough r²SCAN relaxations of a search, in our DFT code, 35 runs (174 atoms): 181 to 2,033 s each on 4 vCPUs (AMD EPYC, Intel Xeon).", "r²SCAN relaxation and single point, in our DFT code, 5 runs (174 atoms): 225 to 636 s each on 8 vCPUs (AMD EPYC, Intel Xeon).", "single points in HSE06, DD-PBE0, HISS, with the search for lower states, in our DFT code, 2 runs (174 atoms): 38 to 39 s each on one H200.", "HSE06 relaxation and single point, in our DFT code, 2 runs (174 atoms): 21 to 22 s each on one H200.", "r²SCAN force constants by finite differences, in our DFT code, 3 runs (174 atoms): 181 to 744 s each on 8 vCPUs (AMD EPYC, Intel Xeon).", "single points in HSE06, DD-PBE0, HISS, with the search for lower states, in our DFT code, 2 runs (174 atoms): 41 to 147 s each on one H100.", "HSE06 relaxation and single point, in our DFT code, 2 runs (174 atoms): 26 to 67 s each on one H100.", "the molecule O₂ in each method, in our DFT code (2 atoms): 76 s on one H200.", "the molecule H₂ in each method, in our DFT code (2 atoms): 63 s on one H200.", "single points in r²SCAN, HSE06, DD-PBE0, HISS, with the search for lower states, in our DFT code (174 atoms): 126 s on one H200.", "single points in HSE06, with the search for lower states, in our DFT code (174 atoms): 37 s on one H200."]}